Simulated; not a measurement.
{"formula": "CaNiSn", "space_group": "Pnma", "property": "Mössbauer parameters", "of": {"nucleus": "119Sn"}, "method": {"name": "r²SCAN", "program": "dft", "known_error": "In our tests its isomer shifts missed 27 measured ones by 0.12 mm/s on average, and its splittings were typically a quarter off, and too large for tin(II)."}, "notes": ["The parameters are for atoms at rest. Velocities are for the γ ray of 23.87 keV. The splitting has the sign of eQVzz, for the excited level's tabulated quadrupole moment Q of −132 mb (Stone, IAEA, INDC(NDS)-0833, 2021).", "The isomer shift is against CaSnO₃ or SnO₂, from the density at the nucleus by a straight line that is fitted to the measured shifts of 27 sites. How well it ranks similar crystals hasn't been tested.", "Spin–orbit coupling is left out, which can move the gradients at and beside Sn. In our tests it moved some heavy elements' by next to nothing, and Bi's in Bi₂Se₃ by over half."], "values": {"sites": {"Sn": {"isomer_shift_mm_per_s": 1.79, "quadrupole_splitting_mm_per_s": -0.65, "Vzz_1e21_V_per_m2": 7.85, "asymmetry": 0.02, "Vzz_axis": "towards a neighbouring Ni"}}}, "structure": {"cell": {"a": 7.351, "b": 4.52, "c": 7.513}, "sites": [["Ca", "4c", 0.0176, 0.25, 0.1879], ["Ni", "4c", 0.3133, 0.25, 0.9077], ["Sn", "4c", 0.1769, 0.25, 0.5856]], "relaxed_in": "r²SCAN", "starting_structure": "a calculated one from the Open Quantum Materials Database"}, "ground_state": {"method": "r²SCAN", "program": "dft", "energy_above_hull_meV_per_atom": 4, "magnetic_order": "none"}, "notes_on_the_results": {"notes": ["By Löwdin's projections, Sn's valence shell holds 1.44 s and 3.23 p electrons, of which the p orbital along the axis of Vzz holds 1.03 electrons, and the two across it 1.10 each on average. These counts move charge from anions to cations, so they compare only between sites with like neighbours, and to about 0.03 electron. In our tests an imbalance of under 0.2 electron followed the gradient poorly. In a few test crystals an s electron was worth about +3.6 mm/s of shift, and a p electron −0.4."]}, "run_times": {"this_property": ["r²SCAN single point with electric field gradients (12 atoms, 720 k-points): 25 s on 16 vCPUs (AMD EPYC).", "r²SCAN single point with electric field gradients (12 atoms, 350 k-points): 39 s on 4 vCPUs (AMD EPYC).", "r²SCAN single point (12 atoms, 350 k-points): 62 s on 4 vCPUs (AMD EPYC).", "Together these used 13 vCPU-minutes."]}}